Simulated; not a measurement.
{"material": "amorphous SiO₂/largely crystalline HfO₂ with an oxide layer of 50% B and 50% Dy", "family": "dipole layers between amorphous silica and largely crystalline hafnia", "design": {"dopant": "B", "codopant": "Dy", "share": 50}, "added_cations_1e14_per_cm2": {"B": 3.63, "Dy": 3.63}, "method": "Learned potentials made this structure. NEP89 quenched the two films, and PET-MAD relaxed them, and then, with every mass set to 25 u, melted the middle of the stack at 5000 K, held it at 3200 K for 4.5 ps, cooled it to 1400 K in 9 ps and then to 100 K, and relaxed it. r²SCAN in our DFT code at 500 eV (PAW, Γ point, dipole correction) then relaxed it for up to 12 steps, towards 0.12 eV/Å. Atoms tagged 0 stayed where the potentials put them, and those tagged 2 moved as one body. The undoped stacks' and crystalline oxides' values were calculated beforehand in our DFT code, with the same PAW files. A threshold shift is the vacuum step of a blank, which is the same stack with a layer of HfO₂, less this stack's. The learned potential is poor for open 4f shells, so it melted Y in place of Dy, and only the DFT relaxation tells the two apart. There Dy is trivalent, with its 4f electrons held in the core, so their levels are left out of the gap.", "check_against_measurements": "This method missed its check: for six elements, differences between mean shifts were 0.32 V off, where 0.25 was allowed and predicting no change gives 0.44. That supports a large change's direction, and not its size. The other quantities are unchecked. No measured shift was compared for B. Measured with Dy alone, in other stacks: about −0.25 V from a 1 nm cap, of which an unknown share reached the interface (Van Elshocht et al., Journal of Vacuum Science and Technology B 27, 209, 2009).", "limits": "There is no silicon channel, gate metal or fixed charge, and the layer was put at the interface by hand. The potentials have no explicit long-range electrostatics. PET-MAD's energies favour large dipoles more than r²SCAN's do, so it probably exaggerates differences between layers. The slab's free faces can set its gap. The melt's height is fixed by an assumed volume for each oxide, which the added thickness mostly repeats.", "note": "This is one small glass. Its step scatters from glass to glass by 0.6 to 1.2 V, depending on the layer, so only the mean of many is a prediction. A state's shares are as our DFT code divides it among the atoms, and another division would give other shares.", "caution": "Some of these results are doubtful; see the notes after them.", "zero_of_the_shifts": "The blank only adds HfO₂ to HfO₂, which should shift nothing, yet its vacuum step lies 0.26 ± 0.05 V from that of the stack with no layer, for an unknown cause. So the zero of these shifts is unsure by about that much, and those from the blank were mostly more negative than the measured ones.", "threshold_shift_of_all_cells_V": {"mean": -0.361, "standard_error": 0.077, "cells": 128, "mean_from_the_stack_with_no_layer": -0.097}, "r2SCAN": {"vacuum_step_hafnia_less_silica_eV": -0.924, "slab_gap_eV": 4.246, "highest_filled_state_shares": {"O": 0.95, "Si": 0.0, "Hf": 0.05, "Dy": 0.0, "B": 0.0}, "lowest_empty_state_shares": {"O": 0.4, "Si": 0.0, "Hf": 0.59, "Dy": 0.01, "B": 0.0}, "threshold_shift_V": -0.905, "largest_force_left_eV_per_angstrom": 0.106, "dopants": {"B": {"effective_coordination_number": 3.24, "oxygen_bond_angstrom": 1.408, "share_of_its_oxygens_on_Si": 0.15, "share_of_its_oxygens_on_Hf": 0.77}, "Dy": {"effective_coordination_number": 5.04, "oxygen_bond_angstrom": 2.239, "share_of_its_oxygens_on_Si": 0.32, "share_of_its_oxygens_on_Hf": 0.63}}, "Si_O_Si_bridges": 44, "oxygens_on_one_Si": 8, "O_O_bonds": 0}, "structure_from_the_learned_potentials": {"cell_angstrom": [10.5, 10.5, 29.0], "elements": "O O Si O O Si O O O O Si Si O Si O O Si Si Si O Si O O O Si Si O O O O Si Si O O O O Si O O O O O Si O Si Si O Si O O O O Si O O O O O O O O Si O Si Si Si O O Si O O O O O Hf O O O O O O Hf Hf Hf Hf O Hf Hf O O O O O O O Hf O Hf O O O O O O Hf O Hf Hf O O Hf O Hf O O O O O Hf Hf Hf O O Hf O O O Hf O O O Hf Hf O O Hf O O O O Hf Hf O O O Dy O Dy B O O O O B Dy B O O O O B O Dy O", "tags": "10011100110111100111001010010100011010000001010000110001011001111111010121122121211112211111222221211221122211222122111111112222111221221211222211111111111111111111", "positions_angstrom": [[7.214, 6.527, 13.398], [4.109, 6.675, 7.424], [1.584, 4.051, 7.947], [9.092, 9.797, 12.075], [7.028, 5.384, 11.154], [1.62, 4.166, 11.118], [2.352, 7.379, 5.671], [8.678, 5.124, 7.564], [3.776, 1.73, 10.252], [8.174, 3.732, 9.492], [1.629, 8.667, 6.391], [7.281, 6.808, 11.811], [0.641, 6.5, 14.408], [1.612, 8.917, 9.596], [4.402, 9.237, 12.54], [1.655, 8.47, 8.017], [7.398, 9.168, 8.48], [2.775, 8.72, 12.388], [8.032, 0.201, 11.288], [3.147, 3.799, 11.526], [3.836, 0.393, 6.249], [2.869, 3.189, 7.479], [2.813, 7.332, 13.243], [0.127, 3.354, 7.783], [1.9, 5.972, 13.444], [7.943, 5.652, 6.2], [7.91, 9.407, 5.38], [0.094, 8.756, 10.134], [6.96, 10.434, 7.56], [2.532, 8.272, 10.801], [5.672, 6.67, 7.844], [6.789, 10.482, 5.939], [5.194, 10.15, 5.699], [2.145, 10.438, 9.532], [2.1, 10.082, 12.881], [5.534, 3.272, 6.605], [9.813, 8.471, 11.516], [0.074, 8.82, 5.903], [6.182, 8.06, 8.539], [6.534, 6.389, 6.512], [7.602, 4.289, 5.328], [2.514, 9.981, 5.997], [3.943, 3.288, 6.25], [4.785, 9.842, 9.99], [9.007, 8.393, 6.106], [5.485, 9.31, 11.334], [3.984, 0.674, 7.854], [2.973, 6.073, 6.418], [8.116, 2.613, 7.231], [3.692, 1.853, 5.495], [0.474, 3.03, 11.441], [1.639, 4.422, 9.524], [9.042, 3.619, 8.079], [3.614, 4.779, 5.596], [7.008, 1.477, 5.295], [6.78, 0.704, 15.473], [8.846, 6.849, 5.553], [1.3, 5.493, 11.989], [8.954, 3.949, 12.93], [8.65, 8.45, 7.704], [5.913, 5.393, 8.812], [3.682, 0.413, 9.4], [8.548, 1.72, 11.41], [9.647, 2.599, 12.341], [4.393, 2.789, 11.291], [6.727, 4.446, 9.894], [8.718, 7.317, 11.276], [5.679, 3.363, 10.465], [7.038, 2.917, 6.065], [7.803, 9.916, 9.862], [1.665, 5.462, 7.169], [4.759, 2.141, 12.701], [0.447, 5.925, 23.699], [7.109, 0.331, 17.675], [8.6, 4.114, 19.346], [8.087, 7.667, 21.69], [5.367, 0.671, 21.885], [3.633, 1.415, 15.343], [8.132, 2.415, 23.645], [2.984, 8.001, 17.539], [0.442, 2.426, 23.704], [3.176, 7.698, 19.543], [10.144, 7.604, 19.485], [7.889, 4.861, 14.281], [1.909, 4.485, 19.673], [0.44, 9.428, 23.705], [6.84, 4.166, 23.272], [8.648, 7.672, 16.374], [9.378, 9.332, 20.08], [4.273, 2.39, 20.001], [5.229, 3.308, 17.214], [1.521, 9.097, 19.41], [8.087, 4.164, 21.687], [8.132, 9.412, 23.65], [5.366, 4.171, 21.882], [1.589, 7.677, 23.276], [0.117, 0.673, 21.888], [0.363, 2.462, 17.695], [2.837, 7.682, 21.689], [1.662, 2.272, 19.326], [9.66, 8.326, 14.792], [8.087, 0.663, 21.692], [5.366, 7.674, 21.884], [9.41, 2.437, 20.074], [4.745, 7.821, 16.602], [0.115, 7.676, 21.889], [4.251, 2.422, 22.171], [6.838, 7.667, 23.275], [4.046, 9.494, 20.051], [6.884, 3.446, 15.121], [1.587, 0.676, 23.279], [8.136, 5.911, 23.645], [9.503, 2.42, 22.174], [3.152, 4.334, 18.192], [5.69, 2.419, 23.699], [2.883, 9.428, 23.65], [9.351, 5.882, 20.119], [3.1, 0.365, 17.614], [5.123, 4.059, 19.066], [1.253, 9.5, 17.453], [6.963, 2.408, 16.822], [6.939, 8.865, 16.2], [8.043, 7.391, 18.392], [3.08, 0.818, 19.567], [2.838, 4.174, 21.686], [2.888, 5.926, 23.64], [2.885, 2.429, 23.648], [9.505, 5.92, 22.173], [10.358, 8.006, 17.477], [6.896, 2.897, 19.061], [4.042, 5.79, 20.046], [9.501, 9.423, 22.176], [6.836, 0.666, 23.276], [1.402, 2.752, 16.116], [5.694, 5.92, 23.696], [4.255, 5.923, 22.168], [5.632, 7.476, 18.397], [0.117, 4.171, 21.888], [0.163, 4.288, 18.632], [10.132, 1.704, 13.562], [1.592, 4.174, 23.274], [4.25, 9.423, 22.175], [5.69, 9.419, 23.703], [2.838, 0.68, 21.693], [0.299, 8.025, 12.702], [1.558, 1.229, 14.208], [4.573, 6.071, 15.945], [3.442, 3.998, 15.97], [6.919, 10.238, 16.445], [6.528, 10.456, 11.965], [8.82, 2.953, 17.423], [2.597, 4.759, 14.19], [10.383, 0.465, 17.814], [6.81, 6.798, 18.655], [5.142, 0.507, 13.968], [0.012, 7.642, 13.999], [6.782, 5.449, 19.002], [1.953, 10.176, 15.702], [6.184, 7.877, 11.278], [4.34, 9.691, 15.759], [3.325, 0.19, 16.11], [1.452, 6.482, 19.627], [8.457, 0.63, 19.406], [8.475, 5.831, 15.9]]}, "structure_after_r2SCAN": {"cell_angstrom": [10.5, 10.5, 29.0], "elements": "O O Si O O Si O O O O Si Si O Si O O Si Si Si O Si O O O Si Si O O O O Si Si O O O O Si O O O O O Si O Si Si O Si O O O O Si O O O O O O O O Si O Si Si Si O O Si O O O O O Hf O O O O O O Hf Hf Hf Hf O Hf Hf O O O O O O O Hf O Hf O O O O O O Hf O Hf Hf O O Hf O Hf O O O O O Hf Hf Hf O O Hf O O O Hf O O O Hf Hf O O Hf O O O O Hf Hf O O O Dy O Dy B O O O O B Dy B O O O O B O Dy O", "tags": "10011100110111100111001010010100011010000001010000110001011001111111010121122121211112211111222221211221122211222122111111112222111221221211222211111111111111111111", "positions_angstrom": [[7.262, 6.522, 13.39], [4.109, 6.675, 7.424], [1.584, 4.051, 7.947], [9.074, 9.699, 12.087], [7.04, 5.369, 11.165], [1.68, 4.154, 11.119], [2.352, 7.379, 5.671], [8.678, 5.124, 7.564], [3.785, 1.75, 10.229], [8.188, 3.74, 9.492], [1.629, 8.667, 6.391], [7.379, 6.786, 11.806], [0.798, 6.526, 14.424], [1.655, 8.894, 9.595], [4.528, 9.098, 12.46], [1.655, 8.47, 8.017], [7.398, 9.168, 8.48], [2.896, 8.608, 12.309], [8.102, 0.166, 11.266], [3.241, 3.881, 11.449], [3.836, 0.393, 6.249], [2.869, 3.189, 7.479], [2.945, 7.228, 13.169], [0.127, 3.354, 7.783], [1.98, 5.909, 13.428], [7.943, 5.652, 6.2], [7.91, 9.407, 5.38], [0.149, 8.762, 10.162], [6.96, 10.434, 7.56], [2.614, 8.177, 10.725], [5.672, 6.67, 7.844], [6.789, 10.482, 5.939], [5.194, 10.15, 5.699], [2.185, 10.416, 9.57], [2.272, 10.005, 12.77], [5.534, 3.272, 6.605], [9.886, 8.419, 11.539], [0.074, 8.82, 5.903], [6.182, 8.06, 8.539], [6.534, 6.389, 6.512], [7.602, 4.289, 5.328], [2.514, 9.981, 5.997], [3.943, 3.288, 6.25], [4.842, 9.859, 9.961], [9.007, 8.393, 6.106], [5.593, 9.29, 11.26], [3.984, 0.674, 7.854], [2.973, 6.073, 6.418], [8.116, 2.613, 7.231], [3.692, 1.853, 5.495], [0.627, 2.948, 11.506], [1.62, 4.404, 9.526], [9.042, 3.619, 8.079], [3.614, 4.779, 5.596], [7.008, 1.477, 5.295], [6.836, 0.435, 15.3], [8.846, 6.849, 5.553], [1.309, 5.468, 11.989], [9.005, 3.874, 12.842], [8.65, 8.45, 7.704], [5.913, 5.393, 8.812], [3.709, 0.415, 9.404], [8.692, 1.656, 11.327], [9.742, 2.522, 12.318], [4.42, 2.79, 11.279], [6.738, 4.443, 9.893], [8.863, 7.198, 11.31], [5.738, 3.326, 10.481], [7.038, 2.917, 6.065], [7.864, 9.905, 9.836], [1.665, 5.462, 7.169], [4.704, 2.115, 12.697], [0.546, 5.575, 23.515], [7.22, 0.042, 17.491], [8.684, 3.79, 19.188], [8.186, 7.316, 21.506], [5.465, 0.321, 21.701], [3.689, 1.222, 15.252], [8.23, 2.064, 23.46], [3.072, 7.695, 17.325], [0.54, 2.075, 23.52], [3.33, 7.367, 19.33], [10.278, 7.258, 19.336], [7.822, 4.703, 14.138], [2.006, 4.153, 19.502], [0.538, 9.077, 23.521], [6.938, 3.815, 23.088], [8.71, 7.404, 16.246], [9.512, 8.992, 19.903], [4.351, 2.029, 19.818], [5.339, 3.04, 17.048], [1.686, 8.848, 19.21], [8.186, 3.813, 21.502], [8.23, 9.061, 23.466], [5.465, 3.82, 21.698], [1.688, 7.326, 23.092], [0.215, 0.323, 21.704], [0.434, 2.153, 17.547], [2.936, 7.332, 21.505], [1.753, 1.952, 19.152], [9.753, 8.297, 14.79], [8.186, 0.312, 21.508], [5.465, 7.324, 21.7], [9.506, 2.094, 19.884], [4.843, 7.565, 16.38], [0.213, 7.325, 21.705], [4.35, 2.071, 21.987], [6.936, 7.316, 23.091], [4.179, 9.153, 19.868], [6.959, 3.186, 14.965], [1.686, 0.325, 23.095], [8.235, 5.56, 23.461], [9.601, 2.07, 21.989], [3.237, 4.018, 18.011], [5.789, 2.069, 23.515], [2.981, 9.077, 23.465], [9.439, 5.559, 19.931], [3.198, 0.059, 17.443], [5.21, 3.715, 18.919], [1.334, 9.172, 17.255], [7.064, 2.131, 16.664], [6.974, 8.589, 16.033], [8.057, 7.088, 18.2], [3.124, 0.445, 19.397], [2.937, 3.823, 21.502], [2.986, 5.576, 23.456], [2.984, 2.078, 23.464], [9.603, 5.569, 21.989], [10.435, 7.679, 17.346], [6.986, 2.575, 18.894], [4.145, 5.441, 19.869], [9.599, 9.072, 21.992], [6.935, 0.316, 23.092], [1.486, 2.502, 15.985], [5.793, 5.569, 23.512], [4.353, 5.572, 21.983], [5.646, 7.139, 18.22], [0.215, 3.82, 21.704], [0.256, 3.97, 18.492], [10.151, 1.601, 13.541], [1.691, 3.823, 23.09], [4.349, 9.073, 21.99], [5.788, 9.068, 23.518], [2.936, 0.33, 21.508], [0.418, 8.046, 12.709], [1.608, 1.091, 14.112], [4.773, 5.812, 15.72], [3.543, 3.707, 15.823], [6.987, 9.962, 16.266], [6.576, 10.476, 11.906], [8.91, 2.676, 17.255], [2.62, 4.655, 14.145], [10.464, 0.15, 17.664], [6.842, 6.471, 18.473], [5.16, 0.376, 13.866], [0.138, 7.643, 14.004], [6.852, 5.131, 18.841], [1.994, 9.978, 15.542], [6.376, 7.904, 11.192], [4.381, 9.462, 15.545], [3.376, -0.051, 15.961], [1.58, 6.172, 19.43], [8.568, 0.274, 19.231], [8.609, 5.574, 15.701]]}, "notes_on_the_results": {"known_limit": "Where our DFT code holds a lanthanide's 4f shell in the core, it uses pslibrary's PAW files with an added f projector. That projector was set by agreement with VASP, so a repeat in VASP isn't wholly independent. "}, "run_times": ["melt and quench of 2 cells with the learned potential PET-MAD, 64 runs (164 atoms): 2,063 to 5,415 s each on 4 vCPUs (AMD EPYC, Intel Xeon).", "r²SCAN relaxation in our DFT code, 128 runs (164 atoms): 121 to 945 s each on 16 vCPUs (AMD EPYC, Intel Xeon).", "HSE06 single point in our DFT code, 4 runs (164 atoms): 488 to 1,310 s each on 16 vCPUs (AMD EPYC, Intel Xeon)."]}